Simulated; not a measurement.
{"formula": "NaTbSiS4", "space_group": "P2_1/m", "property": "effective masses", "method": {"name": "r²SCAN without spin–orbit coupling or phonons, as the bare bands' conductivity masses, averaged over each edge's carriers at 300 K", "program": "Our DFT code and BoltzTraP2 26.3.1", "known_error": "We have no test with 4f electrons in the core, and in our tests against HSE06 with spin–orbit coupling, r²SCAN's mean masses were 8% off for the electrons of 12 semiconductors and 13% off for the holes of nine, which were mostly too light."}, "notes": ["A carrier's mass is the harmonic mean over directions.", "The distance to the next band is the least at one k-point, among the states within 0.1 eV of the edge.", "Real 4f levels, which are left out, can lie within the gap, and then take the place of a band edge.", "Coordinates of k are in the reciprocal axes of the conventional cell.", "The remaining notes are on the crystal's structure and ground state.", "Tb is calculated as trivalent, with its 4f electrons held in the core, so their moment and levels are left out. Its PAW file is pslibrary's, regenerated with an added f projector that was set by agreement with VASP.", "The gap in r²SCAN is usually too narrow, but the 4f levels that are left out, above all Pr's and Tb's, can really lie inside a wide gap, and make the real one narrower still."], "structure": {"cell": {"a": 6.384, "b": 6.552, "c": 7.864, "beta": 106.02}, "sites": [["Na", "2e", 0.2439, 0.25, 0.4364], ["Tb", "2e", 0.2756, 0.25, 0.9453], ["Si", "2e", 0.7347, 0.25, 0.8118], ["S", "2e", 0.9178, 0.25, 0.081], ["S", "2e", 0.936, 0.25, 0.6433], ["S", "4f", 0.488, 0.5008, 0.233]], "relaxed_in": "r²SCAN", "starting_structure": "a calculated one from the Alexandria database"}, "values": {"electron_mass_mₑ": 1.0, "electron_masses_by_direction_mₑ": {"along b": 0.63, "at 6° from a": 0.82, "at 6° from the normal to the ab plane": 7.2}, "electron_density_of_states_mass_mₑ": 1.6, "effective_density_of_conduction_states_at_300_K_per_cm3": 5.1e+19, "conduction_bottom_at": "zone-boundary point k = (0.5, 0, 0)", "distance_to_the_next_conduction_band_eV": 0.52, "hole_mass_mₑ": 0.98, "hole_masses_by_direction_mₑ": {"along b": 0.41, "at 6° from the normal to the ab plane": 2.7, "at 6° from a": 3.8}, "hole_density_of_states_mass_mₑ": 1.5, "effective_density_of_valence_states_at_300_K_per_cm3": 4.7e+19, "valence_top_at": "Γ", "distance_to_the_next_valence_band_eV": 0.25}, "ground_state": {"method": "r²SCAN", "program": "our DFT code", "energy_above_hull_meV_per_atom": 0, "magnetic_order_without_4f_moments": "none"}, "run_times": {"this_property": ["Our DFT code, r²SCAN single point with band energies, 6 runs (14 atoms, 30 k-points): from 7 s (bands at 53 k-points) to 29 s (bands at 320 k-points) on 16 vCPUs (Intel Xeon), summing to 1.8 min.", "BoltzTraP2, band interpolation and Boltzmann transport (14 atoms, 4 bands, 758 irreducible k-points): 26 s on 4 vCPUs (Intel Xeon).", "Together these used 31 vCPU-minutes."]}}